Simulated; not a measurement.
{"formula": "Dy3CuSnSe7", "space_group": "P6_3", "property": "Mössbauer parameters", "of": {"nucleus": "119Sn"}, "method": {"name": "r²SCAN", "program": "our DFT code", "known_error": "In our tests its isomer shifts missed 27 measured ones by 0.12 mm/s on average, and its splittings were typically a quarter off, and too large for tin(II)."}, "notes": ["The parameters are for atoms at rest. Velocities are for the γ ray of 23.87 keV. The splitting has the sign of eQVzz, for the excited level's tabulated quadrupole moment Q of −132 mb (Stone, IAEA, INDC(NDS)-0833, 2021).", "The isomer shift is against CaSnO₃ or SnO₂, from the density at the nucleus by a straight line that is fitted to the measured shifts of 27 sites. How well it ranks similar crystals hasn't been tested. Any hyperfine field from the 4f moments of Dy is left out.", "Spin–orbit coupling is left out, which can move the gradients at and beside Sn. In our tests it moved some heavy elements' by next to nothing, and Bi's in Bi₂Se₃ by over half.", "The remaining notes are on the crystal's structure and ground state.", "Dy is calculated as trivalent, with its 4f electrons held in the core, so their moment and levels are left out. Its PAW file is pslibrary's, regenerated with an added f projector that was set by agreement with VASP.", "r²SCAN puts Cu's and Ag's filled d levels too high, so such a compound's gap is typically 0.6 to 1.1 eV too narrow, and can close.", "The ground state's values with spin–orbit coupling are our DFT code's without it, plus the changes that VASP finds in r²SCAN, since our DFT code can't add it with our PAW files that hold 4f electrons in the core."], "values": {"sites": {"Sn": {"isomer_shift_mm_per_s": 1.65, "quadrupole_splitting_mm_per_s": 0.17, "Vzz_1e21_V_per_m2": -2.06, "asymmetry": 0, "Vzz_axis": "along c (towards a neighbouring Se)"}}}, "structure": {"cell": {"a": 10.17, "c": 6.505}, "sites": [["Dy", "6c", 0.1554, 0.3584, 0], ["Cu", "2a", 0, 0, 0.394], ["Sn", "2b", "1/3", "2/3", 0.5712], ["Se", "2b", "1/3", "2/3", 0.1829], ["Se", "6c", 0.0795, 0.5576, 0.7521], ["Se", "6c", 0.119, 0.2637, 0.4214]], "relaxed_in": "r²SCAN", "starting_structure": "a calculated one from the Materials Project"}, "ground_state": {"method": "r²SCAN", "program": "our DFT code", "energy_above_hull_meV_per_atom": 30, "magnetic_order_without_4f_moments": "none"}, "notes_on_the_results": {"notes": ["By Löwdin's projections, Sn's valence shell holds 1.26 s and 2.06 p electrons, of which the p orbital along the axis of Vzz holds 0.70 electrons, and the two across it 0.68 each on average. These counts move charge from anions to cations, so they compare only between sites with like neighbours, and to about 0.03 electron. In our tests an imbalance of under 0.2 electron followed the gradient poorly. In a few test crystals an s electron was worth about +3.6 mm/s of shift, and a p electron −0.4."]}, "run_times": {"this_property": ["Our DFT code, r²SCAN single point with electric field gradients (24 atoms, 96 k-points): 28 s on 16 vCPUs (AMD EPYC).", "Our DFT code, r²SCAN single point (24 atoms, 96 k-points): 47 s on 16 vCPUs (AMD EPYC).", "Together these used 20 vCPU-minutes."]}}